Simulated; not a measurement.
{"material": "amorphous Y₀.₆Mg₀.₄O₀.₇₉N₀.₃₄ on 4H-SiC", "family": "amorphous insulators on GaN and silicon carbide", "design": {"channel": "4H-SiC", "host": "Y", "guest": "Mg", "share": 0.4, "nitrogen": 0.3}, "what": "one cell of amorphous Y₀.₆Mg₀.₄O₀.₇₉N₀.₃₄", "formula": "Mg21Y32N18O42", "method": "Quenched from the melt with the learned potential PET-MAD, which also gave the vibrations, and relaxed with its cell in r²SCAN (our DFT code). The gap with vibrations is from one snapshot, so its difference from the gap at rest is noisy. A gap is at Γ. It passes over one filled level for every 20 anions, and up to as many empty ones that are spread over fewer than ten atoms. The optical permittivity is from r²SCAN in VASP.", "check_against_measurements": {"summary": "Barriers for holes were compared with 18 photoemission values from three groups, mostly of simple oxides on GaN. A change of insulator within one group's values was 0.63 eV off, against 1.03 eV for predicting no change, but among the metal oxides alone it was hardly better than predicting no change. Barriers for electrons failed the same check (1.6 eV off, no better than no change), and oxynitrides, the interface's own dipole and the other properties are unchecked.", "properties": {"barrier for holes": {"bar": "missed, with an error in a change of 0.63 eV, where 0.5 was allowed and predicting no change gives 1.03", "least_change_taken_as_resolved": "0.65 eV"}}, "failed": {"barrier for electrons": "an error in a change of 1.63 eV, against a bar of 0.50 and 1.60 for predicting no change"}}, "known_limit": "Against 12 measured cases on GaN and SiC, ten of this method's conduction edges were within about 0.8 eV, as often high as low. MgO's was about 3 eV too low, and that of an oxide of Al and Ti 1.5 eV too high. So a change in the barrier for electrons between insulators was no better than predicting none.", "caveats": ["By our own rule, a cell is partly crystallised if its cations' strongest Bragg peak is over half a perfect crystal's. Glassy ones have 0.15 to 0.4 of it, and some lie between.", "The hybrid's gaps of these glasses can miss those of real films by about 2 eV either way. Silica's is 9.9 eV against a measured 8.9 (Afanas'ev and Stesmans, 2000), and MgO's barriers on GaN are 2.3 eV for holes and 0.1 for electrons, against a measured 1.2 and 2.8 (Supardan and colleagues, 2019)."], "quench_ps": 13.8, "partly_crystallised": false, "density_g_cm3": 4.374, "optical_permittivity_zz": 4.262, "gap_ev": {"r2scan": 2.532, "hse06": 3.225, "dielectric_dependent_pbe0": 3.824, "dielectric_dependent_pbe0_with_vibrations": 3.603}, "cations": {"Mg": {"anions_around": 4.19, "median_bond_angstrom": 2.047}, "Y": {"anions_around": 5.938, "median_bond_angstrom": 2.314}}, "largest_force_left_ev_angstrom": 0.024, "structure_from_learned_potential": {"lattice_angstrom": [[11.819, 0.0, 0.0], [0.0, 11.819, 0.0], [0.0, 0.0, 11.819]], "sites_fractional": [["Y", 0.4793, 0.87, 0.3204], ["Mg", 0.4296, 0.7838, 0.8188], ["Y", 0.9709, 0.2356, 0.3793], ["N", 0.591, 0.3949, 0.3292], ["O", 0.5958, 0.7751, 0.6208], ["O", 0.0276, 0.7037, 0.8927], ["Y", 0.0208, 0.7208, 0.3435], ["Y", 0.5811, 0.4098, 0.5253], ["O", 0.8932, 0.1575, 0.6991], ["Mg", 0.6919, 0.8214, 0.7584], ["N", 0.4125, 0.6891, 0.3518], ["O", 0.7536, 0.2972, 0.816], ["Y", 0.7022, 0.1007, 0.1239], ["Y", 0.6319, 0.4061, 0.1138], ["Y", 0.2392, 0.2856, 0.4997], ["N", 0.2296, 0.2904, 0.0449], ["N", 0.347, 0.7473, 0.9672], ["N", 0.6583, 0.9351, 0.2159], ["O", 0.2344, 0.4419, 0.6014], ["Y", 0.9674, 0.9292, 0.0892], ["O", 0.1799, 0.6251, 0.327], ["O", 0.0672, 0.9623, 0.9272], ["Y", 0.8422, 0.6299, 0.9169], ["N", 0.2775, 0.3876, 0.342], ["Y", 0.5207, 0.8904, 0.0568], ["N", 0.3647, 0.8886, 0.1738], ["N", 0.1776, 0.1398, 0.3868], ["O", 0.8605, 0.0797, 0.0281], ["Y", 0.8056, 0.5456, 0.397], ["Mg", 0.8783, 0.4556, 0.1601], ["O", 0.5774, 0.8458, 0.8744], ["O", 0.6823, 0.2331, 0.55], ["Y", 0.322, 0.0901, 0.7348], ["Y", 0.0962, 0.9824, 0.3293], ["Mg", 0.7191, 0.274, 0.37], ["O", 0.0109, 0.3256, 0.2137], ["O", 0.5887, 0.7178, 0.1128], ["Mg", 0.8478, 0.3808, 0.9301], ["Y", 0.3743, 0.4916, 0.7152], ["Y", 0.1022, 0.3769, 0.7288], ["Mg", 0.4356, 0.3306, 0.3003], ["Mg", 0.9219, 0.2221, 0.1087], ["Y", 0.1984, 0.64, 0.9098], ["O", 0.9593, 0.0508, 0.4583], ["O", 0.111, 0.845, 0.449], ["Y", 0.2985, 0.6954, 0.1824], ["O", 0.0433, 0.2855, 0.5615], ["Mg", 0.8736, 0.6043, 0.6421], ["O", 0.3023, 0.6787, 0.6103], ["Y", 0.054, 0.1011, 0.6191], ["Y", 0.2325, 0.8484, 0.5938], ["Mg", 0.6018, 0.6092, 0.6664], ["N", 0.8981, 0.6904, 0.4898], ["N", 0.816, 0.1638, 0.2809], ["O", 0.4905, 0.6212, 0.7915], ["Mg", 0.3281, 0.0604, 0.4749], ["Mg", 0.0922, 0.4015, 0.0015], ["O", 0.2251, 0.4759, 0.8337], ["Mg", 0.9501, 0.8625, 0.5285], ["Y", 0.5492, 0.5903, 0.2787], ["N", 0.4049, 0.905, 0.4868], ["Mg", 0.4494, 0.7267, 0.524], ["O", 0.5214, 0.3672, 0.7056], ["O", 0.1186, 0.7931, 0.1268], ["N", 0.9871, 0.2756, 0.9348], ["O", 0.5769, 0.0563, 0.7019], ["O", 0.8493, 0.3659, 0.4333], ["Y", 0.2316, 0.2038, 0.2144], ["N", 0.3875, 0.1933, 0.5724], ["Y", 0.7544, 0.0635, 0.6339], ["O", 0.6934, 0.5139, 0.9383], ["Y", 0.5163, 0.6086, 0.9781], ["Mg", 0.6226, 0.0111, 0.8575], ["N", 0.9249, 0.8773, 0.2693], ["Y", 0.956, 0.8626, 0.8182], ["Y", 0.1324, 0.1554, 0.944], ["O", 0.7366, 0.5421, 0.2016], ["O", 0.7859, 0.322, 0.0842], ["Mg", 0.0251, 0.654, 0.0815], ["O", 0.0312, 0.9059, 0.6649], ["Mg", 0.8637, 0.166, 0.867], ["Mg", 0.4985, 0.9283, 0.6251], ["O", 0.8636, 0.7691, 0.0387], ["Mg", 0.3293, 0.4351, 0.0472], ["N", 0.7259, 0.5139, 0.5846], ["Mg", 0.5375, 0.208, 0.6427], ["O", 0.7788, 0.9643, 0.794], ["O", 0.4752, 0.5541, 0.5538], ["N", 0.1792, 0.5489, 0.0758], ["O", 0.3067, 0.0685, 0.9293], ["Y", 0.8342, 0.3437, 0.6368], ["O", 0.9391, 0.4715, 0.7268], ["O", 0.8178, 0.7183, 0.7561], ["Y", 0.4238, 0.1997, 0.0135], ["O", 0.7782, 0.918, 0.5273], ["O", 0.3679, 0.9046, 0.7288], ["O", 0.164, 0.195, 0.7579], ["N", 0.4916, 0.3829, 0.9793], ["Y", 0.2955, 0.5622, 0.4536], ["O", 0.2191, 0.0301, 0.6014], ["N", 0.5671, 0.0743, 0.9999], ["Mg", 0.7295, 0.762, 0.5074], ["O", 0.6779, 0.7024, 0.3631], ["O", 0.9403, 0.5066, 0.0126], ["Mg", 0.6099, 0.3794, 0.8484], ["O", 0.1165, 0.0551, 0.1434], ["Y", 0.7502, 0.7632, 0.1931], ["O", 0.4167, 0.2049, 0.1983], ["Y", 0.8023, 0.9904, 0.3505], ["O", 0.433, 0.5454, 0.1371], ["Y", 0.1328, 0.4689, 0.2422], ["Y", 0.2409, 0.913, 0.0307], ["O", 0.9614, 0.5723, 0.2478]]}, "structure_after_r2scan": {"lattice_angstrom": [[11.752, -0.189, 0.021], [-0.189, 11.884, 0.462], [0.021, 0.462, 11.653]], "sites_fractional": [["Y", 0.477, 0.8508, 0.3218], ["Mg", 0.4224, 0.7853, 0.827], ["Y", 0.9675, 0.2214, 0.3962], ["N", 0.6235, 0.4203, 0.3607], ["O", 0.5922, 0.748, 0.6269], ["O", 0.0945, 0.759, 0.9137], ["Y", 0.9985, 0.7356, 0.3367], ["Y", 0.5613, 0.3845, 0.5465], ["O", 0.9228, 0.1688, 0.7174], ["Mg", 0.7173, 0.8322, 0.7052], ["N", 0.4077, 0.6588, 0.3731], ["O", 0.7563, 0.2912, 0.8261], ["Y", 0.6738, 0.1212, 0.1267], ["Y", 0.6067, 0.411, 0.0303], ["Y", 0.2653, 0.2801, 0.478], ["N", 0.2539, 0.2901, 0.0505], ["N", 0.3417, 0.7693, 0.9904], ["N", 0.6341, 0.9523, 0.224], ["O", 0.2615, 0.415, 0.6069], ["Y", 0.9455, 0.9637, 0.0994], ["O", 0.1539, 0.6279, 0.3359], ["O", 0.0461, 0.9911, 0.9249], ["Y", 0.7743, 0.6716, 0.9318], ["N", 0.2532, 0.3894, 0.3103], ["Y", 0.4727, 0.9137, 0.0551], ["N", 0.3341, 0.8965, 0.198], ["N", 0.2077, 0.1184, 0.3705], ["O", 0.8431, 0.1088, 0.0398], ["Y", 0.7972, 0.5324, 0.4176], ["Mg", 0.8288, 0.5099, 0.1309], ["O", 0.583, 0.8162, 0.8946], ["O", 0.7039, 0.2202, 0.5559], ["Y", 0.3546, 0.0938, 0.7592], ["Y", 0.1799, 0.9585, 0.2903], ["Mg", 0.7302, 0.2822, 0.3831], ["O", 0.0171, 0.3101, 0.2245], ["O", 0.5281, 0.7495, 0.1545], ["Mg", 0.8824, 0.4126, 0.9064], ["Y", 0.3804, 0.443, 0.7763], ["Y", 0.1067, 0.3607, 0.7192], ["Mg", 0.4973, 0.3029, 0.3044], ["Mg", 0.899, 0.252, 0.1189], ["Y", 0.2247, 0.6342, 0.9073], ["O", 0.9347, 0.0578, 0.5003], ["O", 0.1071, 0.8536, 0.439], ["Y", 0.2799, 0.7053, 0.1956], ["O", 0.0803, 0.2688, 0.5463], ["Mg", 0.8794, 0.5999, 0.656], ["O", 0.2913, 0.691, 0.6006], ["Y", 0.0821, 0.0988, 0.6359], ["Y", 0.2421, 0.8652, 0.5836], ["Mg", 0.6204, 0.5785, 0.7101], ["N", 0.897, 0.6857, 0.4969], ["N", 0.8052, 0.1705, 0.2836], ["O", 0.4036, 0.6156, 0.8398], ["Mg", 0.3586, 0.0728, 0.449], ["Mg", 0.1307, 0.4031, 0.9872], ["O", 0.2022, 0.4645, 0.8388], ["Mg", 0.9596, 0.8704, 0.5307], ["Y", 0.5468, 0.5803, 0.2767], ["N", 0.4072, 0.9127, 0.4776], ["Mg", 0.4546, 0.6775, 0.5526], ["O", 0.489, 0.2302, 0.7007], ["O", 0.1025, 0.8007, 0.1551], ["N", 0.004, 0.2928, 0.9416], ["O", 0.6051, 0.0111, 0.6776], ["O", 0.8701, 0.3632, 0.4459], ["Y", 0.1796, 0.2273, 0.2169], ["N", 0.4534, 0.2234, 0.4569], ["Y", 0.795, 0.0643, 0.6337], ["O", 0.6361, 0.5601, 0.8822], ["Y", 0.5085, 0.6511, 0.9986], ["Mg", 0.6391, 0.9782, 0.854], ["N", 0.8818, 0.8793, 0.2685], ["Y", 0.9638, 0.863, 0.8268], ["Y", 0.137, 0.1603, 0.9531], ["O", 0.6918, 0.6055, 0.1072], ["O", 0.7858, 0.3673, 0.0668], ["Mg", 0.0142, 0.685, 0.055], ["O", 0.0539, 0.9082, 0.6668], ["Mg", 0.8767, 0.1827, 0.8818], ["Mg", 0.5033, 0.9004, 0.6161], ["O", 0.8692, 0.803, 0.0251], ["Mg", 0.3117, 0.4345, 0.1352], ["N", 0.7264, 0.4973, 0.6022], ["Mg", 0.5529, 0.1461, 0.5797], ["O", 0.7945, 0.9506, 0.7946], ["O", 0.4833, 0.5221, 0.6276], ["N", 0.1747, 0.5499, 0.0851], ["O", 0.3071, 0.0509, 0.9472], ["Y", 0.8266, 0.3428, 0.6492], ["O", 0.9479, 0.4593, 0.7302], ["O", 0.8323, 0.7208, 0.7568], ["Y", 0.4166, 0.2031, 0.0209], ["O", 0.775, 0.8974, 0.5452], ["O", 0.3748, 0.9068, 0.7295], ["O", 0.189, 0.194, 0.7708], ["N", 0.487, 0.3419, 0.9087], ["Y", 0.264, 0.5678, 0.4727], ["O", 0.2639, 0.0705, 0.6013], ["N", 0.5646, 0.0815, 0.9603], ["Mg", 0.7333, 0.746, 0.4988], ["O", 0.68, 0.6906, 0.3539], ["O", 0.9107, 0.563, 0.9855], ["Mg", 0.5945, 0.2364, 0.8352], ["O", 0.1085, 0.0606, 0.1376], ["Y", 0.7288, 0.7874, 0.188], ["O", 0.5399, 0.2548, 0.153], ["Y", 0.781, 0.9944, 0.3585], ["O", 0.4629, 0.5058, 0.1223], ["Y", 0.0893, 0.4823, 0.2508], ["Y", 0.201, 0.8967, 0.0072], ["O", 0.9206, 0.5801, 0.2475]]}, "run_times": ["r²SCAN and HSE06 on the channel's crystal in our DFT code (8 atoms): 8 s on 16 vCPUs (Intel Xeon).", "melt, quench and vibrations of the glass with PET-MAD, 6 runs (113 atoms): 2,577 to 2,895 s each on 4 vCPUs (AMD EPYC).", "r²SCAN relaxation of the glass in our DFT code, 6 runs (113 atoms): 179 to 1,314 s each on 16 vCPUs (AMD EPYC, Intel Xeon).", "levels of the glass in our DFT code, once with HSE06 and twice with dielectric-dependent PBE0, 6 runs (113 atoms): 265 to 490 s each on 16 vCPUs (AMD EPYC).", "melt and quench of the insulator on the channel with PET-MAD, 10 runs (285 atoms): 1,412 to 2,298 s each on 16 vCPUs (AMD EPYC).", "r²SCAN relaxation of the stack in our DFT code, 10 runs (381 atoms): 290 to 778 s each on 16 vCPUs (AMD EPYC, Intel Xeon)."]}